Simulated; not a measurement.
{"property": "core-level binding energies and their shifts (XPS)", "surface": "bare β-Si₃N₄(0001)", "species": "SiH2(NEt2)2 (bis(diethylamino)silane), adsorbed whole. Its Si is bonded to 1 N of the surface; 2 of its N are each bonded to 1 Si of the surface.", "structure_from": "r²SCAN+rVV10 in our DFT code relaxed it, after a search with a learned potential. It's the lowest structure found in which the adsorbate stays whole, but the search also met a lower product of a reaction. In that functional it lies at -4.69 eV from the clean slab and the free adsorbate.", "series": ["Core levels after adsorption of the disubstituted silanes, SiH2X2, on bare β-Si₃N₄(0001), changing the group X", "Core levels after adsorption of SiH2(NEt2)2 on β-Si₃N₄(0001), changing how the surface is ended"], "slab": "The slab was cut from the bulk crystal, with five atomic planes. Its lowest layers are held at the bulk's places, and their cut bonds are capped with H. Its top was annealed with the learned potential PET-MAD-S 1.6, and r²SCAN+rVV10 then chose among several forms. Here its cell has 46 Si, 62 N, 40 H and 8 C in all, on 1.50 nm², which makes 0.67 of the added species per nm². This is the cleaved face, whose threefold Si and twofold N atoms have states in the gap. The crystal's own narrow channels run straight through the slab, to its held back. The clean face is metastable, as a rearranged form of a slab of 123 atoms lies about 1.5 eV lower in r²SCAN+rVV10.", "definition": "A binding energy is the energy that takes one electron out of that atom's core shell, with the other electrons relaxed and the nuclei held, as in the main line of an X-ray photoelectron spectrum (XPS). It counts from the clean face's vacuum level, with the substrate's own lines held where they are on the clean face, as spectra are aligned in practice. A measured spectrum counts from the sample's Fermi level, and so lies several eV lower, so it's the distances between the lines here, the substrate's included, that compare with one. A shift is this line less the other, so that a positive one is a higher binding energy. Its initial-state part is the change in the depth of the shell's Kohn–Sham level without a hole, and its final-state part is the rest, which is negative where the hole is better screened. Satellites, multiplets and vibrations are left out.", "method": "Plane-wave PAW DFT in VASP 6.6.1, in r²SCAN, HSE06 and PBEsol, all on that one structure, with a cutoff of 450 eV, real-space projectors, Gaussian smearing of 0.05 eV, the Γ point, and the Coulomb kernel cut off across the vacuum. The PAW files are Si_GW, N_GW, H and C. Each energy is the difference of two self-consistent total energies, with and without the hole (ΔSCF). The hole is spherical and has no spin, and the rest of the core is frozen. The runs have no spin. The electron leaves the slab. Our own classical correction turns the thin slab, with a hole in every cell, into a thick solid with one hole. It treats the hole as a charge in a layered dielectric (after Komsa and Pasquarello, Phys. Rev. Lett. 110, 095505, 2013), whose permittivity is the slab's own answer to a field in r²SCAN. With a hole the bands' fillings are held, with few or no empty bands, so VASP's warnings of too few bands and of their order are expected. The energy is minimised until a step gains under 3 meV, or for at most 16 steps (twice, if those still gain over 30), in PBEsol from the ground state's orbitals, and then in each other functional from the last one's. That aims at the state which grows out of the ground state, though where the hole pulls an empty level down, electrons can drift into it. Charges are Bader's, from critic2, and count the hole's own. They're only a rough guide to a shift, since a hole makes its atom's basin swell, and the border between two atoms of one element moves easily. So a species' gain of Bader electrons overstates what the hole draws from the slab, most of all where its atom is bonded to the surface. A bond here is a distance within about 0.4 Å of the sum of two covalent radii.", "scale": "The calculation gives only differences, so each functional is made to match one measured line of each element, which no shift depends on: Si 2p3/2 at 107.1 eV in SiH4 gas (our estimate from the 107.3 eV that Ozaki et al., 2016 give for Si 2p, which we take for the doublet's centre); N 1s at 405.52 eV in NH3 gas (as given by Jana and Herbert, 2023); C 1s at 290.84 eV in CH4 gas (as given by Wang and Chong, 2025).", "known_errors": "Our lab check was on OH, water and small molecules on oxides, half of them on TiO₂. r²SCAN missed 14 measured shifts between two lines of one element in one sample by 0.30 eV on average, or 11% of their mean size (HSE06 by 0.31 eV and PBEsol by 0.29 eV), and by 1.1 at most, and had the right sign in 14 of the 14 of 0.2 eV or more. It missed 4 distances between lines of unlike elements by 0.34 eV on average, or 0.16% (HSE06 by 0.26 eV and PBEsol by 0.53 eV), and by 0.5 at most. That met our own marks. It had no case like this one, with such a species on this sort of substrate, so these values' errors may be larger. On the molecules by which we chose the PAW files, r²SCAN's shifts differed on average from those of all-electron PySCF, whose whole core relaxes, by 0.18 eV for Si (7%; 6 molecules; 0.11 eV in the final-state part alone), 0.04 eV for N (1%; 8 molecules; 0.02 eV in the final-state part alone) and 0.05 eV for C (1%; 10 molecules; 0.03 eV in the final-state part alone). In tests on a few insulators and semiconductors, a line moved by 0.03 eV on average and 0.16 at most with the holes twice as far apart, at the same coverage (21 holes, in PBEsol); by 0.03 eV on average and 0.10 at most with a thicker slab (9 holes, in PBEsol); by 0.01 eV on average and 0.08 at most with a finer k-mesh (15 holes, in PBEsol); by 0.03 eV on average and 0.13 at most with a cutoff of 600 eV and exact projectors (9 holes, in r²SCAN). Between our thin slabs of one compound, the distance of the substrate's own lines from each other varies by up to about 0.4 eV (0.7 in SrTiO₃). No shift of a surface species from a free molecule was checked against measurements, and such a one also has the error of the face's vacuum level. The lines are for this coverage, and include the field of the species in the other cells. In three PBEsol tests outside metals, a quarter of the coverage moved a line by 0.14 to 0.37 eV, or 14 to 27% of the species' change to the vacuum level. A line also depends on its structure: bonds 0.02 Å shorter moved one molecule's Hf 4f by 0.22 eV.", "doubts_on_the_structure": ["It counts as whole, but has 1 Si–N bond stretched by over 18%, and so has gone part of the way to a reaction."], "substrate": {"about": "Its own lines are of a hole on one atom near the clean slab's middle, which is only 3 Å under its outermost atoms, moved by their initial-state shifts to the mean of that element's atoms there.", "binding_energy_eV": {"Si 2p3/2": {"r²SCAN": 106.81, "HSE06": 106.81, "PBEsol": 106.73}, "N 1s": {"r²SCAN": 402.64, "HSE06": 402.66, "PBEsol": 402.81}}, "standard_deviation_of_those_atoms'_levels_in_r²SCAN_eV": {"Si": 0.15, "N": 0.25}, "electronic_permittivity_in_the_slab's_middle_in_r²SCAN": 4.3, "change_of_the_vacuum_level_from_the_clean_face's_in_r²SCAN_eV": -1.23}, "lines": [{"line": "Si 2p3/2", "atom": "Si1", "which_is": "Si in SiH2(NEt2)2, bonded to 2 H and 2 N, and to N of the surface", "atoms_like_it_with_itself": 1, "bond_lengths_ang": {"H": [1.47, 1.47], "N": [1.93, 2.13], "surface N": [1.76]}, "height_over_the_clean_face's_outermost_heavy_atom_ang": 1.4, "binding_energy_eV": {"r²SCAN": 106.76, "HSE06": 106.81, "PBEsol": 106.67}, "shifts": [{"from": "the substrate's own line", "eV": {"r²SCAN": -0.05, "HSE06": 0.0, "PBEsol": -0.06}, "initial-state_part_in_r²SCAN_eV": -0.12, "final-state_part_in_r²SCAN_eV": 0.07}, {"from": "free SiH2(NEt2)2's Si bonded to 2 H and 2 N", "eV": {"r²SCAN": 0.64, "HSE06": 0.65, "PBEsol": 0.61}, "initial-state_part_in_r²SCAN_eV": 1.95, "final-state_part_in_r²SCAN_eV": -1.31}], "in_r²SCAN": {"bader_charge_without_and_with_the_hole_e": [2.83, 2.28], "species'_gain_of_bader_electrons_with_the_hole": 0.38, "correction_for_the_hole's_images_already_included_eV": 2.15}}, {"line": "N 1s", "atom": "N2", "which_is": "N in SiH2(NEt2)2, bonded to 2 C and Si, and to Si of the surface", "atoms_like_it_with_itself": 1, "bond_lengths_ang": {"C": [1.49, 1.51], "Si": [2.13], "surface Si": [1.81]}, "height_over_the_clean_face's_outermost_heavy_atom_ang": 1.5, "binding_energy_eV": {"r²SCAN": 404.67, "HSE06": 404.73, "PBEsol": 404.82}, "shifts": [{"from": "the substrate's own line", "eV": {"r²SCAN": 2.04, "HSE06": 2.08, "PBEsol": 2.0}, "initial-state_part_in_r²SCAN_eV": 1.88, "final-state_part_in_r²SCAN_eV": 0.16}, {"from": "free SiH2(NEt2)2's N bonded to 2 C and Si", "eV": {"r²SCAN": 1.15, "HSE06": 1.17, "PBEsol": 1.12}, "initial-state_part_in_r²SCAN_eV": 2.53, "final-state_part_in_r²SCAN_eV": -1.38}], "in_r²SCAN": {"bader_charge_without_and_with_the_hole_e": [-1.58, -1.36], "species'_gain_of_bader_electrons_with_the_hole": 0.2, "correction_for_the_hole's_images_already_included_eV": 2.18}}, {"line": "N 1s", "atom": "N3", "which_is": "N in SiH2(NEt2)2, bonded to 2 C and Si, and to Si of the surface", "atoms_like_it_with_itself": 1, "bond_lengths_ang": {"C": [1.51, 1.52], "Si": [1.93], "surface Si": [1.86]}, "height_over_the_clean_face's_outermost_heavy_atom_ang": 1.4, "binding_energy_eV": {"r²SCAN": 405.15, "HSE06": 405.24, "PBEsol": 405.28}, "shifts": [{"from": "the substrate's own line", "eV": {"r²SCAN": 2.51, "HSE06": 2.58, "PBEsol": 2.47}, "initial-state_part_in_r²SCAN_eV": 2.33, "final-state_part_in_r²SCAN_eV": 0.18}, {"from": "free SiH2(NEt2)2's N bonded to 2 C and Si", "eV": {"r²SCAN": 1.6, "HSE06": 1.65, "PBEsol": 1.56}, "initial-state_part_in_r²SCAN_eV": 2.95, "final-state_part_in_r²SCAN_eV": -1.35}], "in_r²SCAN": {"bader_charge_without_and_with_the_hole_e": [-1.58, -1.38], "species'_gain_of_bader_electrons_with_the_hole": 0.2, "correction_for_the_hole's_images_already_included_eV": 2.18}}, {"line": "C 1s", "atom": "C4", "which_is": "C in SiH2(NEt2)2, bonded to 2 H, N and C", "atoms_like_it_with_itself": 1, "bond_lengths_ang": {"H": [1.08, 1.09], "N": [1.49], "C": [1.52]}, "height_over_the_clean_face's_outermost_heavy_atom_ang": 2.1, "binding_energy_eV": {"r²SCAN": 290.77, "HSE06": 290.8, "PBEsol": 290.8}, "shifts": [{"from": "free SiH2(NEt2)2's C bonded to 2 H, N and C", "eV": {"r²SCAN": -0.37, "HSE06": -0.38, "PBEsol": -0.36}, "initial-state_part_in_r²SCAN_eV": 0.8, "final-state_part_in_r²SCAN_eV": -1.17}], "in_r²SCAN": {"bader_charge_without_and_with_the_hole_e": [0.26, -0.76], "species'_gain_of_bader_electrons_with_the_hole": 0.17, "correction_for_the_hole's_images_already_included_eV": 2.23}}, {"line": "C 1s", "atom": "C5", "which_is": "C in SiH2(NEt2)2, bonded to 2 H, N and C", "atoms_like_it_with_itself": 3, "bond_lengths_ang": {"H": [1.09, 1.09], "N": [1.52], "C": [1.52]}, "height_over_the_clean_face's_outermost_heavy_atom_ang": 2.5, "binding_energy_eV": {"r²SCAN": 291.48, "HSE06": 291.52, "PBEsol": 291.48}, "shifts": [{"from": "free SiH2(NEt2)2's C bonded to 2 H, N and C", "eV": {"r²SCAN": 0.31, "HSE06": 0.31, "PBEsol": 0.29}, "initial-state_part_in_r²SCAN_eV": 1.47, "final-state_part_in_r²SCAN_eV": -1.16}], "in_r²SCAN": {"bader_charge_without_and_with_the_hole_e": [0.25, -0.8], "species'_gain_of_bader_electrons_with_the_hole": 0.15, "range_of_the_like_atoms'_initial-state_shifts_from_this_one_eV": [-0.11, 0.1], "correction_for_the_hole's_images_already_included_eV": 2.27}}, {"line": "C 1s", "atom": "C6", "which_is": "C in SiH2(NEt2)2, bonded to 3 H and C", "atoms_like_it_with_itself": 1, "bond_lengths_ang": {"H": [1.09, 1.09, 1.09], "C": [1.52]}, "height_over_the_clean_face's_outermost_heavy_atom_ang": 2.3, "binding_energy_eV": {"r²SCAN": 289.93, "HSE06": 289.92, "PBEsol": 289.94}, "shifts": [{"from": "free SiH2(NEt2)2's C bonded to 3 H and C", "eV": {"r²SCAN": -0.25, "HSE06": -0.26, "PBEsol": -0.26}, "initial-state_part_in_r²SCAN_eV": 0.74, "final-state_part_in_r²SCAN_eV": -0.99}], "in_r²SCAN": {"bader_charge_without_and_with_the_hole_e": [0.01, -1.11], "species'_gain_of_bader_electrons_with_the_hole": 0.11, "correction_for_the_hole's_images_already_included_eV": 2.25}}, {"line": "C 1s", "atom": "C7", "which_is": "C in SiH2(NEt2)2, bonded to 3 H and C", "atoms_like_it_with_itself": 3, "bond_lengths_ang": {"H": [1.09, 1.09, 1.09], "C": [1.52]}, "height_over_the_clean_face's_outermost_heavy_atom_ang": 3.5, "binding_energy_eV": {"r²SCAN": 290.81, "HSE06": 290.82, "PBEsol": 290.81}, "shifts": [{"from": "free SiH2(NEt2)2's C bonded to 3 H and C", "eV": {"r²SCAN": 0.6, "HSE06": 0.6, "PBEsol": 0.57}, "initial-state_part_in_r²SCAN_eV": 1.46, "final-state_part_in_r²SCAN_eV": -0.86}], "in_r²SCAN": {"bader_charge_without_and_with_the_hole_e": [0.04, -1.1], "species'_gain_of_bader_electrons_with_the_hole": 0.14, "range_of_the_like_atoms'_initial-state_shifts_from_this_one_eV": [-0.02, 0.04], "correction_for_the_hole's_images_already_included_eV": 2.41}}, {"line": "Si 2p3/2", "atom": "Si8", "which_is": "surface Si bonded to 3 N, and to N of the species", "atoms_like_it_with_itself": 1, "bond_lengths_ang": {"N": [1.63, 1.76, 1.79], "species N": [1.86]}, "height_over_the_clean_face's_outermost_heavy_atom_ang": -0.2, "binding_energy_eV": {"r²SCAN": 106.76, "HSE06": 106.79, "PBEsol": 106.68}, "shifts": [{"from": "the substrate's own line", "eV": {"r²SCAN": -0.05, "HSE06": -0.02, "PBEsol": -0.04}, "initial-state_part_in_r²SCAN_eV": -0.02, "final-state_part_in_r²SCAN_eV": -0.03}], "in_r²SCAN": {"bader_charge_without_and_with_the_hole_e": [3.03, 2.91], "correction_for_the_hole's_images_already_included_eV": 1.99}}, {"line": "Si 2p3/2", "atom": "Si9", "which_is": "surface Si bonded to 3 N, and to N of the species", "atoms_like_it_with_itself": 1, "bond_lengths_ang": {"N": [1.73, 1.73, 1.76], "species N": [1.81]}, "height_over_the_clean_face's_outermost_heavy_atom_ang": -0.2, "binding_energy_eV": {"r²SCAN": 107.64, "HSE06": 107.69, "PBEsol": 107.52}, "shifts": [{"from": "the substrate's own line", "eV": {"r²SCAN": 0.84, "HSE06": 0.88, "PBEsol": 0.79}, "initial-state_part_in_r²SCAN_eV": 0.87, "final-state_part_in_r²SCAN_eV": -0.03}], "in_r²SCAN": {"bader_charge_without_and_with_the_hole_e": [3.05, 2.92], "correction_for_the_hole's_images_already_included_eV": 2.01}}, {"line": "N 1s", "atom": "N10", "which_is": "surface N bonded to 2 Si, and to Si of the species", "atoms_like_it_with_itself": 1, "bond_lengths_ang": {"Si": [1.73, 1.77], "species Si": [1.76]}, "height_over_the_clean_face's_outermost_heavy_atom_ang": -0.2, "binding_energy_eV": {"r²SCAN": 403.12, "HSE06": 403.16, "PBEsol": 403.26}, "shifts": [{"from": "the substrate's own line", "eV": {"r²SCAN": 0.49, "HSE06": 0.5, "PBEsol": 0.45}, "initial-state_part_in_r²SCAN_eV": 0.47, "final-state_part_in_r²SCAN_eV": 0.02}], "in_r²SCAN": {"bader_charge_without_and_with_the_hole_e": [-2.3, -1.72], "correction_for_the_hole's_images_already_included_eV": 2.01}}], "agreement_of_the_functionals": {"shifts_whose_sign_they_agree_on": 11, "shifts_whose_sign_they_disagree_on": 0, "other_shifts_within_0.1_eV_of_zero_in_one_or_more": 2, "their_mean_span": "0.05 eV, or 6% of the shifts' mean size"}, "clean_face's_top_atoms'_binding_energies_in_r²SCAN_eV": ["N bonded to 3 Si, 0.0 Å deep: 404.16", "Si bonded to 3 N, 0.5 Å deep: 107.24", "N bonded to 2 Si, 0.2 Å deep: 401.74", "Si bonded to 4 N, 1.6 Å deep: 106.64", "N bonded to 3 Si, 1.7 Å deep: 402.12", "N bonded to 3 Si, 1.7 Å deep: 402.98"], "structure": {"about": "In Å, with z along the outward normal. The atoms with lines are numbered, and the rest of the species and the slab's nearest atoms follow.", "cell_ang": [[13.158, 0.0, 0.0], [-6.579, 11.395, 0.0], [0.0, 0.0, 22.0]], "atoms": ["Si1 0.00 0.00 0.00", "N2 -1.38 1.61 0.18", "N3 1.39 -1.34 0.09", "C4 -0.68 2.78 0.77", "C5 2.36 -0.76 1.10", "C6 -1.49 4.05 0.93", "C7 0.50 -2.68 2.15", "Si8 2.26 -1.39 -1.55", "Si9 -1.72 1.19 -1.55", "N10 -0.84 -0.30 -1.52", "H -0.63 -0.52 1.22", "H 1.01 1.07 0.03", "C -2.21 1.23 2.57", "C -2.52 1.20 1.08", "H -1.32 0.66 2.83", "H -2.10 2.25 2.95", "H -3.06 0.78 3.09", "H -2.81 0.18 0.81", "H -3.38 1.83 0.88", "H -0.29 2.44 1.73", "H 0.17 3.00 0.13", "H -2.45 3.89 1.43", "H -1.70 4.50 -0.04", "H -0.91 4.76 1.52", "C 0.80 -2.63 0.65", "C 3.57 -1.62 1.45", "H -0.19 -1.92 2.49", "H 1.41 -2.64 2.76", "H 0.04 -3.65 2.33", "H 1.49 -3.43 0.43", "H -0.10 -2.84 0.07", "H 2.72 0.18 0.68", "H 1.78 -0.54 1.99", "H 3.33 -2.68 1.57", "H 4.35 -1.52 0.70", "H 3.98 -1.26 2.39", "N 3.19 -0.05 -1.60", "N -1.24 1.98 -3.01", "N 1.24 -1.52 -2.98", "N -3.46 0.93 -1.49", "Si -0.47 -1.26 -2.96", "N 3.21 -2.91 -1.39", "N 0.83 3.40 -1.65", "N 0.78 -4.40 -1.62", "N -3.41 3.73 -1.61", "Si 2.36 -4.31 -1.87", "Si -4.26 2.39 -1.88", "Si 3.68 0.71 -2.98", "N -1.18 -2.84 -2.95", "Si -1.65 1.14 -4.49", "Si 2.15 -1.45 -4.49", "Si 4.86 -2.90 -1.85", "N -0.92 -0.44 -4.46", "Si 2.41 3.31 -1.86", "N -1.19 4.74 -3.02", "Si -0.16 3.36 -3.01", "Si -4.29 -0.50 -1.88", "N 5.68 -4.26 -1.58", "Si -2.90 4.54 -3.00", "N -3.54 -1.42 -3.08"]}, "run_times": ["the ground state of a slab in VASP, in PBEsol and then r²SCAN and then HSE06, with its answer to a field (156 atoms): 1,860 s on 16 vCPUs (AMD EPYC).", "a core hole of a slab in VASP, in PBEsol and then r²SCAN and then HSE06, 10 runs (156 atoms): 563 to 1,283 s each on 16 vCPUs (AMD EPYC, Intel Xeon)."]}